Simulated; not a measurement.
{"formula": "C13H18N2O7", "space_group": "P1", "property": "band gap under pressure", "method": {"name": "r²SCAN+rVV10, from cells of slightly less and more volume with the shape and atoms relaxed, at 0 K", "program": "dft", "known_error": "In our tests of r²SCAN on nine mostly stiff crystals without moments, the gap's dE/d ln V was on average 1.0 eV from the measured one and its dE/dP 7 meV per GPa, though a soft crystal's error per GPa can be many times that."}, "notes": ["Its molecules, chains or layers are only weakly bound to one another, so the modulus, and any slope per GPa, is rough.", "The remaining notes are on the crystal's structure and ground state.", "In a crystal of molecules, the gap in r²SCAN+rVV10 was typically 35 to 45% narrower than by G₀W₀ in our tests."], "caution": "Some of these results are doubtful; see the notes after them.", "structure": {"cell": {"a": 5.86, "b": 6.628, "c": 9.356, "alpha": 77.68, "beta": 81.61, "gamma": 76.28}, "sites": [["C", "1a", 0, 0, 0], ["C", "1a", 0.0121, 0.7643, 0.0312], ["C", "1a", 0.0458, 0.1628, 0.1973], ["C", "1a", 0.1851, 0.0666, 0.0701], ["C", "1a", 0.2592, 0.2488, 0.5036], ["C", "1a", 0.3569, 0.8487, 0.5524], ["C", "1a", 0.4007, 0.054, 0.4651], ["C", "1a", 0.4441, 0.1683, 0.8635], ["C", "1a", 0.4951, 0.4427, 0.3048], ["C", "1a", 0.5394, 0.3495, 0.7715], ["C", "1a", 0.5677, 0.0645, 0.3492], ["C", "1a", 0.8007, 0.2462, 0.1458], ["C", "1a", 0.9702, 0.7878, 0.6463], ["H", "1a", 0.018, 0.057, 0.8809], ["H", "1a", 0.0396, 0.039, 0.2947], ["H", "1a", 0.0413, 0.6616, 0.7348], ["H", "1a", 0.1177, 0.2882, 0.2205], ["H", "1a", 0.1814, 0.6866, 0.9803], ["H", "1a", 0.2294, 0.5738, 0.4445], ["H", "1a", 0.3306, 0.9352, 0.1023], ["H", "1a", 0.35, 0.849, 0.6698], ["H", "1a", 0.4085, 0.4375, 0.6965], ["H", "1a", 0.5017, 0.7212, 0.5232], ["H", "1a", 0.5631, 0.4566, 0.8393], ["H", "1a", 0.6762, 0.9249, 0.3122], ["H", "1a", 0.7047, 0.2938, 0.7081], ["H", "1a", 0.7774, 0.4074, 0.0828], ["H", "1a", 0.8219, 0.746, 0.6105], ["H", "1a", 0.8364, 0.6537, 0.2107], ["H", "1a", 0.8692, 0.7348, 0.9803], ["H", "1a", 0.9112, 0.9373, 0.6851], ["O", "1a", 0.0982, 0.2632, 0.6034], ["O", "1a", 0.1412, 0.8067, 0.5213], ["O", "1a", 0.2797, 0.2328, 0.9699], ["O", "1a", 0.4992, 0.9868, 0.8448], ["O", "1a", 0.5455, 0.6123, 0.2428], ["O", "1a", 0.7719, 0.1042, 0.0605], ["O", "1a", 0.9944, 0.6821, 0.1846], ["N", "1a", 0.321, 0.4306, 0.4181], ["N", "1a", 0.6115, 0.2511, 0.2674]], "relaxed_in": "r²SCAN+rVV10", "starting_structure": "a measured one from the Crystallography Open Database"}, "values": {"gap_slope_with_pressure_meV_per_GPa": -7.5, "gap_slope_with_log_volume_eV": 0.11, "least_direct_gap_slope_with_log_volume_eV": -0.05, "hydrostatic_bulk_modulus_GPa": 14.6}, "ground_state": {"method": "r²SCAN+rVV10", "program": "dft", "energy_above_hull_meV_per_atom": 207, "band_gap_eV": 3.98, "magnetic_order": "none"}, "notes_on_the_results": {"notes": ["With 2% less and more volume (steps of 0.02 in ln V), and the shape and atoms relaxed, the pressure changes by +0.32 and −0.27 GPa, which is a bulk modulus of 14.6 GPa. Each 1% of volume changes a by 0.36%, b by 0.27% and c by 0.47%, and the angles too.", "The r²SCAN+rVV10 gap changes by −2 meV when squeezed and by +2 meV when stretched, so dE/d ln V is 0.11 eV and dE/dP is −7.5 meV per GPa.", "The least direct gap changes by +1 meV when squeezed and by −1 meV when stretched, so its dE/d ln V is −0.05 eV and its dE/dP is 3.4 meV per GPa.", "A slope of under 1 eV in the volume is within the method's error, so even its sign is unsure."]}, "run_times": {"this_property": ["r²SCAN+rVV10 relaxation in a fixed cell, 11 runs (40 atoms, 120 k-points): from 34 s (1 step) to 1.9 min (11 steps) on 16 vCPUs, summing to 13 min.", "r²SCAN+rVV10 single point with band energies, 3 runs (40 atoms, 32 k-points): from 12 s to 24 s (both of those: bands at 77 k-points) on 16 vCPUs, summing to 60 s.", "Together these used 3.6 vCPU-hours."]}}